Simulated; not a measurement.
{"formula": "Sr2W3O10", "space_group": "C2/m", "property": "Bader charges", "method": {"name": "r²SCAN+U (U = 3 eV on W), with Bader's analysis of the density", "program": "our DFT code", "known_error": "In our tests on over 100 crystals, our DFT code's and VASP's mean charges of an element differed by 0.01 e in the median, and by about 0.3 e at most, in perchlorates, where our DFT code's match a calculation with all the electrons."}, "notes": ["Sites are numbered by element in the order of the structure's list, and are given only where an element's atoms differ by 0.05 e or more.", "A Bader charge is not an oxidation state: in a salt it's usually smaller, and in an alloy it also counts how the atoms share the space.", "Our own script averages the atoms' charges, and gives any maximum of the density on a bond between two like atoms of a non-metal or metalloid to those atoms.", "The values leave out spin–orbit coupling.", "The remaining notes are on the crystal's structure and ground state.", "The gap in r²SCAN+U may be too narrow, but a U on Mo or W can also open a gap in a crystal that is really a metal.", "The magnetic orders were compared without spin–orbit coupling, which is strong on W, and can change which is lowest.", "r²SCAN+U can choose the wrong magnetic order, or give one to a crystal that really has none.", "A U can give moments to a compound with one d electron that really has none, as it does the metal SrVO₃, and VO₂, whose ions really pair."], "caution": "The crystal's structure or ground state is in some doubt; see the notes after the results.", "values": {"mean_charges_e": {"Sr": 1.7, "W": 2.97, "O": -1.23}, "charges_of_unlike_sites_e": {"W1": 2.84, "W2": 2.87, "W3": 3.19, "O1": -1.29, "O2": -1.3, "O3": -1.21, "O4": -1.13, "O5": -1.25, "O6": -1.27, "O7": -1.25, "O8": -1.17}, "mean_basin_volumes_Å3": {"Sr": 17.0, "W": 9.3, "O": 13.2}}, "structure": {"cell": {"a": 18.384, "b": 5.982, "c": 7.669, "beta": 113.24}, "sites": [["Sr", "4i", 0.1024, 0, 0.7175], ["Sr", "4i", 0.2042, 0, 0.3281], ["W", "4g", 0, 0.2495, 0], ["W", "4i", 0.3123, 0, 0.9637], ["W", "4i", 0.4154, 0, 0.5145], ["O", "4e", 0.25, 0.25, 0], ["O", "4h", 0, 0.2881, 0.5], ["O", "4i", 0.0194, 0, 0.1817], ["O", "4i", 0.2682, 0, 0.7126], ["O", "4i", 0.3715, 0, 0.2455], ["O", "4i", 0.4736, 0, 0.7961], ["O", "8j", 0.1071, 0.2598, 0.0299], ["O", "8j", 0.1453, 0.2656, 0.4829]], "relaxed_in": "r²SCAN+U (U = 3 eV on W)", "starting_structure": "a calculated one from the Alexandria database"}, "ground_state": {"method": "r²SCAN+U", "program": "our DFT code", "energy_above_hull_meV_per_atom": 86, "magnetic_order": "antiferromagnetic"}, "notes_on_the_results": {"notes": ["The remaining notes are on the crystal's structure and ground state.", "A U works against bonds between atoms of Mo or W, and favours moments in their place. In this crystal, atoms of Mo or W have moments, and their polyhedra share edges or faces. Not all such neighbours really bond. But if these do, their moments, their couplings and the gap may be false, and a form with shorter bonds may be more stable. An oxide may also seem much more stable than it is: of 36 with such moments, the U lowered the energy above the hull in 28, and by over 100 meV per atom in 11."]}, "run_times": {"this_property": ["Our DFT code, r²SCAN+U single point with Bader charges (30 atoms, 120 k-points, spin-polarised): 2.9 min on 16 vCPUs (AMD EPYC)."]}}